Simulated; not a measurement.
{"formula": "La3Pt2Au4", "space_group": "C2/m", "property": "optical response and colour of a metal", "method": {"name": "r²SCAN", "program": "dft", "known_error": "In our tests on 21 metals, its reflectance near 633 nm missed the measured one by 4 percentage points in the median, but by 19 to 28 in copper, TiN and AuAl₂, and in an earlier test by 38 in VN."}, "notes": ["The spectrum is that of independent particles, without local fields or spin–orbit coupling. The free electrons' damping isn't calculated, but taken as 0.1 eV. The transitions between bands are smeared by 0.1 eV, and their lifetimes, which would smooth peaks and dips, are left out.", "A reflectance is a flat surface's at normal incidence, and the colour is that of its mirror reflection in daylight. They and ε are means over polarisations. The film is free-standing and has that mean ε, and the sunlight is AM1.5G. The sphere is far smaller than the wavelength, and a value for a range is a mean over photon energy. The dip is the lowest clear local minimum from 390 to 750 nm, and its place is only rough.", "r²SCAN puts the filled d bands of Au too high, so any transitions from them begin too low, in a true metal by some tenths of an eV. r²SCAN misplaces the f levels of La, so the transitions from or to them are unreliable.", "The lowest plasmon is taken as the first energy at which ε₁ rises through zero with an ε₂ under 2, or under 5 if that zero is sharp. The strongest peak of energy loss can lie far higher. Over 8 eV ε₁ often grazes zero, so the plasmon can be many eV wide, and another zero could have counted. Its energy hasn't been tested against measurement."], "values": {"unscreened_plasma_energy_of_free_electrons_eV": 3.63, "least_unscreened_plasma_energy_over_polarisations_eV": 3.09, "polarisation_of_plasmon_and_onset": "in the direction in which the crystal conducts best", "lowest_plasmon_eV": 11.44, "interband_onset_eV": null, "reflectance_percent": {"450 nm": 43, "550 nm": 38, "633 nm": 43, "650 nm": 45}, "permittivity_at_633_nm": {"ε1": 0.08, "ε2": 10}, "dip_in_reflectance": {"wavelength_nm": 530, "reflectance_percent": 38}, "interband_ε2": {"0.5 eV": 64, "0.75 eV": 39, "1 eV": 27, "1.25 eV": 19, "1.5 eV": 16, "2 eV": 9.8, "3 eV": 13, "5 eV": 8.0}, "colour_CIELAB": {"L*": 69, "a*": 5, "b*": -4, "C*": 6}, "sunlight_absorbed_by_an_opaque_piece_percent": 46, "daylight_through_a_10_nm_film_percent": 40, "width_of_hyperbolic_range_eV": 0.0, "absorption_of_a_small_sphere_in_water_um2_per_um3": {"400 to 700 nm": 17, "700 to 1350 nm": 7.9}, "mean_interband_ε2_from_800_to_2500_nm": 30}, "structure": {"cell": {"a": 11.84, "b": 4.305, "c": 9.402, "beta": 116.95}, "sites": [["La", "2a", 0, 0, 0], ["La", "4i", 0.3177, 0, 0.3633], ["Pt", "4i", 0.3871, 0, 0.732], ["Au", "4i", 0.0154, 0, 0.3597], ["Au", "4i", 0.2658, 0, 0.9201]], "relaxed_in": "r²SCAN", "starting_structure": "a calculated one from the Alexandria database"}, "ground_state": {"method": "r²SCAN", "program": "dft", "energy_above_hull_meV_per_atom": 15, "magnetic_order": "none"}, "notes_on_the_results": {"notes": ["The free electrons' plasma energy is 3.63 eV (4.0 along b, 3.7 at 23° from c and 3.1 at 50° from a). The plasmon is given for light polarised in the direction in which the crystal conducts best. That polarisation's ε₁ first rises through zero at 2.08 eV, but with an ε₂ of 10 that is too damped to count as a plasmon. The lowest zero that is sharp, or has little loss, is the plasmon at 11.44 eV.", "Up to 8 eV, the mean ε₂ of the transitions between bands has a local peak of 13 at 2.9 eV. For light polarised in the direction in which the crystal conducts best, the ε₂ of the transitions between bands is already over 1 at 0.3 eV, the lowest energy that is looked at, so no onset is given. A clear window, in which it stays under 1 just above the plasmon, is looked for only where the plasmon lies under 5 eV.", "At 633 nm, by axis, ε is −2.0 + 11i along b, −0.98 + 9.7i at 14° from c and 3.2 + 9.4i at 41° from a. Depending on the polarisation, the reflectance runs from 36 to 48%, a contrast of 12 points.", "Between 0.5 and 5 eV, a small sphere of it in water absorbs with its most prominent peak at 2.00 eV, where its cross-section for each volume is 18 μm² per μm³ and ε is −0.26 + 9.6i for the polarisation that absorbs most. By 5 eV that cross-section has risen further, to 62. The sphere's plasmon needs ε₁ near −3.5 and a small ε₂.", "From 3.50 eV to 4.88 eV, ε₁ is negative for one polarisation and positive for another, and that is the widest of several such stretches. But to count as hyperbolic it has to be larger in size than ε₂ in both, and no such range is 0.05 eV wide. Within that stretch it comes nearest at 3.67 eV, where ε is −2.2 + 12i at 25° from a and 2.3 + 13i at 52° from c."]}, "run_times": {"this_property": ["r²SCAN single point with independent-particle optics (9 atoms, 288 k-points, 181 bands, k·p interpolation between the k-points): 4.1 min on 4 vCPUs (AMD EPYC)."]}}